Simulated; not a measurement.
{"formula": "CsAg2Sc3Se6", "space_group": "C2/m", "property": "refractive index and optical absorption", "method": {"name": "r²SCAN+rVV10 by independent particles, moved to HSE06's gap, without excitons, local fields, phonons or spin–orbit coupling", "program": "dft", "known_error": "In our tests on 54 crystals with direct gaps over 1.2 eV, it missed the refractive index measured below the gap by 3% on average, while Abbe numbers were about a quarter too high, and absorption near the edge was often only half the measured."}, "notes": ["The onsets share the error of HSE06's gap. In our tests on 80 compounds of Cu or Ag, HSE06 missed the measured gap by 0.35 eV on average, and was usually too narrow.", "Coordinates of k are in the reciprocal axes of the conventional cell.", "The remaining notes are on the crystal's structure and ground state.", "r²SCAN+rVV10 puts Cu's and Ag's filled d levels too high, so such a compound's gap is typically 0.6 to 1.1 eV too narrow, and can close."], "caution": "Some of these results are doubtful; see the notes after them.", "structure": {"cell": {"a": 16.432, "b": 3.926, "c": 10.2, "beta": 110.6}, "sites": [["Cs", "2a", 0, 0, 0], ["Ag", "4i", 0.3033, 0, 0.0821], ["Sc", "2c", 0, 0, 0.5], ["Sc", "4i", 0.285, 0, 0.3627], ["Se", "4i", 0.1479, 0, 0.448], ["Se", "4i", 0.2973, 0, 0.8253], ["Se", "4i", 0.4378, 0, 0.3092]], "relaxed_in": "r²SCAN+rVV10", "starting_structure": "a calculated one, made by putting other elements into a structure from the Materials Project or the Crystallography Open Database and relaxing it with the learned potential PET-OMat"}, "values": {"refractive_index_at_long_wavelengths": 2.69, "electronic_permittivity": 7.23, "refractive_index_at_589_nm": 3.1, "refractive_index_at_589_nm_by_polarisation": {"at 43° from a": 3.06, "along b": 3.1, "at 22° from c": 3.15}, "birefringence_at_long_wavelengths": 0.07, "birefringence_at_589_nm": 0.092, "abbe_number": null, "onset_of_direct_absorption_at_1_per_μm_eV": 2.35, "onset_above_band_gap_eV": 0.52, "onset_of_direct_absorption_at_10_per_μm_eV": 2.68, "direct_absorption_at_589_nm_per_μm": 0.18, "efficiency_of_an_ideal_solar_cell_0.5_μm_thick_by_direct_absorption_percent": 13.1}, "ground_state": {"method": "r²SCAN+rVV10", "program": "dft", "energy_above_hull_meV_per_atom": 21, "magnetic_order": "none"}, "notes_on_the_results": {"notes": ["Every transition is moved up by 0.55 eV, which makes the least direct gap 1.97 eV, as in HSE06. The band gap in HSE06 is 1.83 eV, and without phonons nothing is absorbed between the two.", "The transition across r²SCAN+rVV10's least direct gap, at the zone-boundary point k = (1, 0, 0), is forbidden or nearly so: its Kane energy 2|p|²/m is under 0.01 eV. The first transition at that point whose mean Kane energy is 1 eV or more lies 0.93 eV higher.", "Direct absorption that is under 1 per μm, but can still matter in a thick piece, begins at the least direct gap of 1.97 eV.", "The polarisations' onsets lie close together: their spread, from where one reaches 1 per μm to where all do, is 0.06 eV.", "Up to 9 eV, the mean ε₂, smoothed by 0.1 eV, has peaks of 8.8 at 3.2 eV and 7.1 at 5.0 eV.", "Light of 589 nm lies above the direct gap, so the index there is the real part of a complex one, which we haven't tested and which can change fast with the wavelength. The mean index rises by 0.6364 from 656 to 486 nm, for an Abbe number of 3.3, which doesn't count, since the crystal absorbs at or near those wavelengths.", "Sunlight (AM1.5G) offers 18.7 mA/cm² above the band gap of 1.83 eV, of which a film 500 nm thick on a mirror, with no reflection at its front, absorbs 9.4 by direct transitions. With only the radiative loss of a perfect absorber with that gap, a film's efficiency would be 13.1%.", "Spin–orbit coupling, which is left out, narrows the band gap by 0.13 eV, but hardly changes the least direct one."]}, "run_times": {"this_property": ["HSE06 single point with band energies (12 atoms, 60 k-points, bands at 6 k-points): 35 s on 16 vCPUs (AMD EPYC).", "r²SCAN+rVV10 single point with independent-particle optics (12 atoms, 60 k-points, 160 bands, k·p interpolation between the k-points): 2.0 min on 4 vCPUs (Intel Xeon).", "r²SCAN+rVV10 single point with independent-particle optics (12 atoms, 60 k-points, 1 k-point for the optics, 34 empty bands): 61 s on 4 vCPUs (Intel Xeon).", "Together these used 22 vCPU-minutes."]}}